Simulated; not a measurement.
{"step": "Ru(C6H6)(tmm)* + O* → Ru(tmm)* + cyclo[CH(O)CHCHCHCHCH]*", "abbreviations": {"tmm": "trimethylenemethane, C4H6", "C6H6": "benzene, C6H6"}, "face": "Ru(0001)", "about": "Part of a network of reactions for the thermal atomic layer deposition of Ru on itself. The slab was cut from the crystal at rev-vdW-DF2's lattice (a = 2.711, c = 4.276 Å), and is 6.4 Å thick, with its lowest 50% of atoms held. In rev-vdW-DF2's tests of this slab with Cl, CO and an adatom, a finer k-mesh than the energies' moved an energy of adsorption by up to 0.01 eV (0.5%), a wider cell (where the site was the same) by 0.01 eV (0.6%), and more held layers by 0.07 eV (3.3%), where the percentages are of those energies' mean size.", "method": "Plane-wave PAW DFT in our DFT code. rev-vdW-DF2 made the structures and vibrations, from starts that learned potentials proposed, and r²SCAN+rVV10, optB88-vdW and RPBE are single points on those structures. optB88-vdW is close kin to rev-vdW-DF2, so their agreement shows little, and RPBE has no dispersion, so it binds large fragments too weakly. A star marks what is adsorbed. Each fragment is alone in its cell on a clean face, where a film that grows is crowded and rough. Energies are electronic, with no zero-point energy unless they say so. The slab is Ru100, with its lowest 50 atoms held, in a cell of 1.59 nm² by 27.5 Å, with a dipole correction. Its k-mesh is 2×2 shifted for structures and 3×3 shifted for energies, which are extrapolated from a Gaussian smearing of 0.2 eV. Each energy had a search for lower electronic states. rev-vdW-DF2's also tested for a magnet, and the other methods have spin only where it found one. Wavenumbers are with the slab held still, so by the reduced mass the stretch of a bond to one of its atoms is too low, by up to about half where that atom is much the lighter. Reactants and products are each at their lowest found, and apart, from runs that aren't among those timed here. For a metal complex that any cycle doses, a whole silane, H2, O2, O3 and N2O, that is only among the forms in which it lands from the gas. Atoms count as bonded within 1.22 times the sum of their covalent radii plus 0.1 Å, and hollows of different stacking aren't told apart.", "search": "The learned potential PET-MAD began 64 scans, and refined the lowest. Another learned potential climbed from 32 copies of the lowest tops. DFT tried 3 of the lowest paths, and a lower one may exist. Moves between sites and conformers are taken to be faster than the step. One calculator jumped between all these structures, which is the likely cause of any warning on its trajectory's energy.", "known_errors": ["Against 15 barriers of small molecules on Ru, Rh, Ir and NiAl, derived from measurements (three are those of functionals that match molecular beams, one of them RPBE), the mean absolute error was 0.41 eV (46% of the mean size) in rev-vdW-DF2, 0.50 (55%) in r²SCAN+rVV10, 0.35 (39%) in optB88-vdW and 0.16 (18%) in RPBE. On average rev-vdW-DF2 put the 7 from the gas 0.56 eV (77%) too low, the 5 splittings on the surface 0.29 eV (31%) too low and the 3 recombinations 0.28 eV (22%) too high. In rev-vdW-DF2, 29 differences between them of over 0.2 eV (0.87 on average) were 58% off, and 86% had the right sign. So rev-vdW-DF2 missed our pass mark (0.2 eV and 25%, with differences under 50% off and 85% right in sign). RPBE met it. Trends between faces are barely tested. No measured case had a halogen, a precursor or a large ligand, or was on Mo or a silicide.", "In all 26 whole reactions that were checked against tabulated enthalpies (of metal halides, carbonyls and RuO₄), all four methods put the way from the gaseous precursor to the film too far uphill, by a mean 1.6 to 1.9 eV a molecule (47% to 57% of the mean size). Their spread doesn't show this error, and how it's shared among the steps is unknown.", "A random 162 steps were searched again on PET-MAD alone, about three times as hard and from another seed. In rev-vdW-DF2 its top was over 0.1 eV lower (about 14% of a typical barrier) in 24, and that much higher in 11. Only 10 of the lower ones were converged saddles that lead to the products, and those were at most 0.5 eV lower.", "As a test of the program alone, VASP made r²SCAN+rVV10 single points on the same structures for 1099 steps of smaller fragments without spin. Its barriers differed from our DFT code's by a mean 0.004 eV (0.6% of their mean size), and by at most 0.03."], "outcome": "On the lowest proposed path DFT couldn't converge this step's saddle, so the barrier is only an estimate, which may be too high or too low. The top is no stationary point: DFT relaxed it with its reacting coordinates held where PET-MAD's path was highest, and with springs on any other bond within the adsorbate that was about to part. Its distances from the slab were held too, as a first relaxation slid away from that point or was otherwise unsound. ", "reaction_energy_eV": {"rev-vdW-DF2": -1.5, "r²SCAN+rVV10": -1.67, "optB88-vdW": -1.31, "RPBE": -0.55, "range": "1.12 eV, 89% of their mean size (0.36 eV without RPBE)", "signs": "agree"}, "in_rev-vdW-DF2": {"apart": {"Ru(C6H6)(tmm)*": "C to 1 Ru (×3)", "O*": "O to 3 Ru", "Ru(tmm)*": "Ru to 4 Ru; C to 1 Ru; C to 3 Ru; C to 2 Ru", "cyclo[CH(O)CHCHCHCHCH]*": "O to 1 Ru; C to 1 Ru (×5)"}, "at_the_top": {"bonds_to_the_slab_Å": {"C12–Ru(s)": [2.23], "C14–Ru(s)": [2.22], "C16–Ru(s)": [2.22], "C18–Ru(s)": [2.27], "C20–Ru(s)": [2.22], "C22–Ru(s)": [2.19], "O24–Ru(s)": [1.98, 2.0, 2.04]}, "own_bonds_Å": {"Ru1–C2": 2.1, "Ru1–C5": 2.0, "C2–C5": 1.46, "Ru1–C6": 2.15, "Ru1–C9": 2.08, "C5–C9": 1.46, "Ru1–C12": 2.42, "Ru1–C14": 2.4, "C12–C14": 1.46, "C14–C16": 1.47, "C16–C18": 1.43, "C18–C20": 1.47, "C12–C22": 1.47}, "bader_charge_e": -1.11, "bader_charges_e": {"Ru1": 0.54, "C2": -0.11, "C5": -0.07, "C6": -0.14, "C9": -0.11, "C12": -0.23, "C14": -0.22, "C16": -0.12, "C18": -0.11, "C20": -0.12, "C22": -0.12, "O24": -0.88}, "work_function_eV": {"clean": 5.29, "with_it": 4.47}, "d_band_centre_of_the_bonded_atoms_when_clean_eV": -1.46, "largest_move_of_a_slab_atom_Å": 0.14, "wavenumbers_cm-1": "20 28 37 58 75 80 108 117 152 293 328 341 345 363 373 406 410 435 456 458 474 476 533 549 577 692 705 733 740 747 761 775 812 824 851 875 882 910 914 923 925 931 973 980 996 1005 1063 1089 1119 1275 1288 1304 1324 1340 1350 1387 1406 1424 1436 1448 2929 2991 2998 3003 3027 3047 3052 3065 3080 3086 3105 3107"}}, "notes": ["Ru(C6H6)(tmm)* is taken as it lands from the gas, with no full bond from its Ru to the slab. A form with one may be much lower, and may be the one in which it lands on another face.", "Whatever has over nine atoms other than H is in a wider cell than the rest. Each energy is taken against its own cell's clean slab."], "run_times": ["a search for a fragment's poses with the learned potential PET-MAD (123 atoms): 1,322 s on 16 vCPUs (AMD EPYC).", "a search for a step's saddles with the learned potential PET-MAD (124 atoms): 6,505 s on 16 vCPUs (AMD EPYC).", "rev-vdW-DF2 search for a saddle and its ends in our DFT code, with the learned potential PET-MAD choosing the steps (124 atoms): 14,256 s on 16 vCPUs (AMD EPYC).", "rev-vdW-DF2 relaxation of a slab in our DFT code (100 atoms): 82 s on 16 vCPUs (AMD EPYC).", "rev-vdW-DF2 single point on a slab in our DFT code, with a search for lower electronic states, 3 runs (100 to 124 atoms): 43 to 2,441 s each on 16 vCPUs (AMD EPYC, Intel Xeon).", "r²SCAN+rVV10 single point on a slab in our DFT code, with a search for lower electronic states, 2 runs (100 to 124 atoms): 330 to 367 s each on 16 vCPUs (AMD EPYC).", "optB88-vdW single point on a slab in our DFT code, with a search for lower electronic states, 2 runs (100 to 124 atoms): 94 to 171 s each on 16 vCPUs (AMD EPYC).", "RPBE single point on a slab in our DFT code, with a search for lower electronic states, 2 runs (100 to 124 atoms): 73 to 391 s each on 16 vCPUs (AMD EPYC, Intel Xeon).", "searches for saddles and their ends with a learned potential, and not DFT (124 atoms): 43 s on one shared H100.", "rev-vdW-DF2 relaxation of a held top in our DFT code, with the learned potential PET-MAD choosing the steps (124 atoms): 324 s on 16 vCPUs (AMD EPYC).", "rev-vdW-DF2 force constants of an adsorbate by finite differences in our DFT code, 4 runs (124 atoms): 1,388 to 2,303 s each on 16 vCPUs (AMD EPYC)."]}